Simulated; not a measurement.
{"formula": "SrSnO3", "space_group": "Pnma", "property": "vacancy", "of": {"defect": "O vacancy", "site": ["O", "4c", 0.4865, 0.25, 0.5673], "charge": 0}, "method": {"name": "r²SCAN supercell, relaxed in a fixed cell", "program": "dft", "known_error": "In 25 pure metals the vacancy's energy was 0.3 eV from the measured one on average and up to 1.1 eV off, and O's in twelve oxides 0.8 eV and up to 1.9; no alloy or metallic compound was checked, and of magnetic compounds only two oxides, whose O vacancies were 0.3 and 0.9 eV too high."}, "notes": ["It is in a supercell of 80 atoms that repeats every 11.4 Å.", "In the compound the chemical potential of O is at most its element's, and wherever it is lower, the vacancy costs less by as much.", "Only the neutral defect was calculated, though in a crystal with a gap a charged one may cost less.", "An element's sites are numbered in the order in which the structure lists them.", "The values leave out spin–orbit coupling.", "The remaining notes are on the crystal's structure and ground state.", "The gap in r²SCAN is typically 20 to 30% too narrow, by our tests."], "structure": {"cell": {"a": 5.73, "b": 8.087, "c": 5.721}, "sites": [["Sr", "4c", 0.0268, 0.25, 0.4944], ["Sn", "4a", 0, 0, 0], ["O", "4c", 0.4865, 0.25, 0.5673], ["O", "8d", 0.2178, 0.5354, 0.7174]], "relaxed_in": "r²SCAN", "starting_structure": "a measured one from the Crystallography Open Database"}, "values": {"formation_energy_with_its_atom_put_in_its_element_eV": 4.69, "the_same_with_no_atom_moved_eV": 4.88, "element_as": "O₂ molecules", "change_of_net_moment_muB": 0.0}, "ground_state": {"method": "r²SCAN", "program": "dft", "energy_above_hull_meV_per_atom": 0, "magnetic_order": "none"}, "notes_on_the_results": {"notes": ["Of the sites that DFT relaxed, the cheapest is O1.", "Relaxing moves the nearest atoms: 2 Sn by 0.14 Å inwards on average.", "The crystal's gap in r²SCAN is 2.62 eV, and the vacancy leaves 2.0 electrons in it, about 1.5 eV above the valence band.", "A learned potential (PET-OMat) gave DFT its first guesses, and found no other low minimum by pushing the atoms around this vacancy. Also relaxed: O2, 0.01 eV higher (its largest move is Sn's 0.15 Å and its highest filled level lies about 1.5 eV above the valence band)."]}, "run_times": {"this_property": ["The learned potential PET-OMat, relaxations of a supercell with a vacancy (79 atoms, 2 defect positions): 51 s on 16 vCPUs (AMD EPYC).", "r²SCAN relaxation in a fixed cell, 3 runs (8 k-points, 5 steps): from 34 s to 44 s (both of those: 79 atoms) on 16 vCPUs (AMD EPYC), summing to 1.9 min.", "r²SCAN single point, 8 runs (79 atoms): from 20 s (8 k-points) to 50 s (16 k-points) on 16 vCPUs (AMD EPYC), summing to 5.2 min.", "r²SCAN single point, 2 runs (20 atoms): 12 s (32 k-points) and 15 s (64 k-points) on 4 vCPUs (AMD EPYC).", "Together these used 2.1 vCPU-hours.", "Its runs, timed or not, include those on the perfect crystal, but not any shared ones behind its element's energy."]}}